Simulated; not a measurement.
{"formula": "Al3BC3", "space_group": "P6_3cm", "property": "point defect", "of": {"defect": "B vacancy", "site": ["B", "4b", "1/3", "2/3", 0.2608]}, "method": {"name": "HSE06 supercell at one k-point, with the atoms held where r²SCAN left them after a search in PBEsol, and corrected for its size", "program": "VASP 6.6.1, with our DFT code for the band gap and the permittivities, and pydefect 0.10.1 for the correction"}, "notes": ["At a charge of −1 or above, the vacancy's holes can bond the anions around it in many ways. So further starting structures brought those anions together, or moved one towards the empty site. The most promising new structures, if any, were also relaxed in r²SCAN, and count where it finds them clearly lower. A still lower one isn't ruled out.", "Each charge's spin was chosen at a k-point that splits degenerate levels, and in PBEsol unless another came close there, so a higher one may be the true one.", "The remaining notes are on the crystal's structure and ground state.", "The gap in r²SCAN is typically 20 to 30% too narrow, by our tests."], "caution": "Some of these results are doubtful; see the notes after them.", "values": {"host_band_gap_eV": 2.58, "stable_charges": [3, 2, 1, 0, -1, -2, -3], "further_charges_may_be_stable": true, "transition_levels": [{"charges": "+3/+2", "above_valence_band_eV": 0.48, "below_conduction_band_eV": 2.09}, {"charges": "+2/+1", "above_valence_band_eV": 0.7, "below_conduction_band_eV": 1.88}, {"charges": "+1/0", "above_valence_band_eV": 0.97, "below_conduction_band_eV": 1.61}, {"charges": "0/-1", "above_valence_band_eV": 1.23, "below_conduction_band_eV": 1.34}, {"charges": "-1/-2", "above_valence_band_eV": 2.1, "below_conduction_band_eV": 0.48}, {"charges": "-2/-3", "above_valence_band_eV": 2.22, "below_conduction_band_eV": 0.35}]}, "structure": {"cell": {"a": 5.901, "c": 15.854}, "sites": [["Al", "2a", 0, 0, 0], ["Al", "4b", "1/3", "2/3", 0.0288], ["Al", "6c", 0.3201, 0, 0.1442], ["Al", "6c", 0.3474, 0, 0.8894], ["B", "2a", 0, 0, 0.2767], ["B", "4b", "1/3", "2/3", 0.2608], ["C", "2a", 0, 0, 0.186], ["C", "2a", 0, 0, 0.3665], ["C", "4b", "1/3", "2/3", 0.1702], ["C", "4b", "1/3", "2/3", 0.3512], ["C", "6c", 0.3331, 0, 0.0169]], "relaxed_in": "r²SCAN", "starting_structure": "a calculated one from the Alexandria database"}, "ground_state": {"method": "r²SCAN", "program": "our DFT code", "energy_above_hull_meV_per_atom": 0, "magnetic_order": "none"}, "notes_on_the_results": {"notes": ["Charges from +3 to −3 were calculated, in a supercell of 126 atoms whose images lie 10.2 Å apart. There, at one mean-value k-point, away from Γ, VASP relaxed 30 defect structures with PBEsol, and then, with r²SCAN, the best at each charge that the defect held. A relaxation stops, often at its first step in the second functional, once it is predicted to gain under 4 meV more in the first or 8 meV in the second, and that gain is counted. One that runs out of steps may have up to 50 meV left. The size correction (after Kumagai and Oba) uses a static permittivity of 8.8 to 16.7 by axis. Of two sites it is on the one that is lowest at a charge of −3, by 0.25 eV in PBEsol. Its other charges were started only there, and on another site its levels may differ.", "VASP then ran HSE06 on eight of the defect's structures and on the perfect cell, with the atoms held. Those are the states that were stable in r²SCAN or might become so, and the hybrid hasn't tested any other charge. The valence-band top is the perfect cell's highest level, moved by r²SCAN's step from its k-point to the true top, and the gap of 2.6 eV is HSE06's by our DFT code.", "As the Fermi level rises through the gap, the defect's charge goes from +3 to +2, then +1, then 0, then −1, then −2, then −3. (+3/+2) lies 0.48 eV above the valence-band top and 2.09 eV below the conduction-band bottom. (+2/+1) lies 0.70 eV above the valence-band top and 1.88 eV below the conduction-band bottom. (+1/0) lies 0.97 eV above the valence-band top and 1.61 eV below the conduction-band bottom. (0/−1) lies 1.23 eV above the valence-band top and 1.34 eV below the conduction-band bottom. (−1/−2) lies 2.10 eV above the valence-band top and 0.48 eV below the conduction-band bottom. (−2/−3) lies 2.22 eV above the valence-band top and 0.35 eV below the conduction-band bottom.", "Counting from the valence-band top, the study from r²SCAN's energies, in the same gap, has (+3/+2) at 0.49 eV; (+2/+1) at 0.72 eV; (+1/0) at 1.08 eV; (0/−1) at 1.34 eV; (−1/−2) at 1.85 eV; (−2/−3) at 2.36 eV.", "At a charge of −3, its 2 nearest C (at first 1.43 Å away) move by 0.2 to 0.4 Å outwards. At a charge of −2, with one unpaired electron and 69% of the atoms' spin on two C, its 2 nearest C (at first 1.43 Å away) move by 0.1 to 0.3 Å outwards. At a charge of −1, its 2 nearest C (at first 1.43 Å away) move by 0.4 to 0.6 Å inwards, and two C have formed a bond of 1.79 Å. At a charge of 0, with one unpaired electron and 52% of the atoms' spin on two C, its 2 nearest C (at first 1.43 Å away) move by 0.5 to 0.7 Å inwards, and two C have formed a bond of 1.58 Å. At a charge of +1, with two unpaired electrons and 51% of the atoms' spin on two C, its 2 nearest C (at first 1.43 Å away) move by 0.6 to 0.8 Å inwards, and two C have formed a bond of 1.46 Å.", "At a charge of +3, HSE06 leaves a force of 0.8 eV/Å, net of any in the perfect cell, on an atom, so that state might gain up to some tenths of an eV by relaxing.", "The study in r²SCAN has these doubts, which the hybrid hasn't tested. With the Fermi level at the valence-band top, C on B's site and a distant vacancy of C together cost 0.7 eV less, so there this vacancy may turn into such a pair.", "In r²SCAN another spin lay about as low at a charge of +1. The hybrid wasn't run with that spin, so such a charge may be more stable than it seems here.", "The charges +2 and −2 are stable by 0.11 eV at most, which is within this method's error, so they may not all be stable. HSE06 often makes so wide a gap too narrow, by a few tenths of an eV or, in the widest, by over 2 eV, so levels may lie further from one edge or both than is given, and one just inside the true gap may be missed."], "on_the_method": {"known_error": "This sort of defect wasn't checked systematically, but donors' levels deeper than 0.1 eV were 0.3 eV from measured ones on average, and anion vacancies' 0.5 eV."}}, "run_times": {"this_property": ["Our DFT code, r²SCAN single point (42 atoms, 32 k-points): 20 s on 4 vCPUs (Intel Xeon).", "Our DFT code, HSE06 single point with band energies (42 atoms, 32 k-points, bands at 1 k-point): 2.8 min on 16 vCPUs (Intel Xeon).", "Our DFT code, r²SCAN single point with band energies (42 atoms, 50 k-points, bands at 4 k-points): 18 s on 16 vCPUs (Intel Xeon).", "Our DFT code, r²SCAN DFPT Γ-point phonons, permittivity and Born charges with their ground state (42 atoms, 50 k-points, further k-points of its own for the field's response): 4.0 min on 16 vCPUs (Intel Xeon).", "pydefect, finite-size charge corrections, 45 runs: 2 to 7 s each on 4 vCPUs (AMD EPYC), summing to 2.6 min.", "Its runs, timed or not, include those on the perfect crystal, and the semilocal search for the defect's structures."]}}